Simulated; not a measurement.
{"formula": "NaGeNbO5", "space_group": "P2_1/c", "property": "phonon spectrum", "method": {"name": "harmonic phonons by finite displacements in r²SCAN", "program": "The DFT code for the forces and phonopy 4.13 for the interpolation, with our own scripts for the force constants and sums", "known_error": "In our tests of r²SCAN on insulators without moments, the highest optical frequency at Γ, without any longitudinal shift, was typically 1.3% from the measured one (91 crystals) and the entropy at 298 K 1.2% (62), with nine in ten within about 6 and 4%, but one soft polar mode was 30% too low."}, "notes": ["The force constants are from frozen waves at 8 distinct wavevectors, on a superlattice that is at least 13 Å across.", "The LO–TO splitting is from Born charges and ε∞ found by perturbation theory with r²SCAN.", "The sums over the modes are given whether or not the crystal survives to each temperature, and leave out anharmonicity and thermal expansion.", "An instability between the calculated wavevectors could be missed, as could a weak one to a uniform strain.", "The Debye temperature is that of a Debye spectrum with the same mean frequency, and can lie far from the usual one, which rests on the sound waves.", "The dispersion's lines are in the reciprocal axes of the conventional cell, and run from Γ up to the wave that doubles the primitive cell. A point with * is interpolated, which is least sure for the lowest branches, and can make a real mode imaginary. At ζ = 0 the longitudinal modes have their shift for that direction. Only the lowest and the highest modes are listed, and … stands for the rest.", "Wavevectors q are in the reciprocal axes of the conventional cell.", "The remaining notes are on the crystal's structure and ground state.", "In a wide-gap oxide of Ti, V, Nb, Ta, Mo or W, the gap in r²SCAN is typically 0 to 15% below the measured edge of absorption, by our tests."], "structure": {"cell": {"a": 6.793, "b": 8.91, "c": 7.529, "beta": 115.27}, "sites": [["Na", "4e", 0.2406, 0.0813, 0.2056], ["Ge", "4e", 0.2458, 0.0634, 0.7478], ["Nb", "4e", 0.2596, 0.7389, 0.9797], ["O", "4e", 0.0459, 0.1805, 0.5816], ["O", "4e", 0.1517, 0.5494, 0.3862], ["O", "4e", 0.2533, 0.6784, 0.7475], ["O", "4e", 0.3619, 0.5467, 0.125], ["O", "4e", 0.4367, 0.189, 0.9094]], "relaxed_in": "r²SCAN", "starting_structure": "a measured one from the Crystallography Open Database"}, "values": {"has_imaginary_modes": false, "highest_frequency_cm-1": 948, "optical_frequencies_at_gamma_cm-1": [69, 72, 90, 91, 102, 104, 104, 121, 126, 127, 130, 136, 139, 140, 144, 146, 166, 166, 169, 170, 179, 182, 191, 195, 197, 200, 207, 208, 213, 214, 222, 226, 226, 236, 236, 237, 239, 247, 258, 262, 265, 282, 284, 291, 300, 308, 308, 309, 320, 324, 344, 346, 348, 365, 372, 373, 396, 403, 417, 424, 425, 436, 437, 451, 451, 459, 471, 479, 482, 483, 489, 500, 508, 646, 650, 686, 699, 701, 715, 732, 737, 739, 741, 743, 765, 772, 844, 860, 867, 896, 910, 938, 944], "frequencies_at_zone_boundary_cm-1": {"q = (0, 1/2, 0)": [50, 50, 58, 58, 92, 92, 100, 100, 108, 108, 115, 115, 126, 126, 147, 147, 154, 154, 160, 160, 168, 168, 170, 170, 177, 177, 186, 186, 191, 191, 201, 201, 217, 217, 229, 229, 236, 236, 248, 248, 253, 253, 267, 267, 290, 290, 296, 296, 319, 319, 321, 321, 334, 334, 353, 353, 365, 365, 400, 400, 412, 412, 428, 428, 441, 441, 446, 446, 468, 468, 486, 486, 495, 495, 510, 510, 648, 648, 693, 693, 721, 721, 739, 739, 742, 742, 769, 769, 849, 849, 870, 870, 904, 904, 941, 941], "q = (1/2, 1/2, 0)": [55, 55, 73, 73, 88, 88, 101, 101, 104, 104, 119, 119, 122, 122, 148, 148, 153, 153, 164, 164, 167, 167, 173, 173, 178, 178, 191, 191, 197, 197, 201, 201, 216, 216, 226, 226, 235, 235, 242, 242, 258, 258, 259, 259, 283, 283, 289, 289, 312, 312, 321, 321, 327, 327, 354, 354, 382, 382, 384, 384, 402, 402, 428, 428, 435, 435, 459, 459, 467, 467, 474, 474, 499, 499, 523, 523, 648, 648, 694, 694, 721, 721, 722, 722, 740, 740, 758, 758, 853, 853, 874, 874, 899, 899, 946, 946], "q = (1/2, 0, 0)": [56, 67, 69, 84, 93, 97, 100, 102, 105, 107, 123, 124, 134, 135, 137, 144, 151, 152, 152, 160, 167, 169, 171, 172, 174, 177, 182, 190, 197, 198, 202, 207, 214, 216, 227, 234, 235, 237, 240, 249, 250, 258, 262, 274, 274, 275, 286, 291, 300, 315, 318, 326, 338, 347, 360, 363, 375, 377, 385, 387, 401, 401, 410, 418, 430, 445, 464, 464, 466, 467, 471, 479, 500, 513, 513, 522, 647, 650, 706, 708, 714, 715, 719, 732, 734, 741, 741, 769, 855, 857, 869, 873, 901, 910, 940, 945], "q = (0, 0, 1/2)": [60, 60, 79, 79, 93, 93, 106, 106, 114, 114, 117, 117, 130, 130, 147, 147, 150, 150, 161, 161, 169, 169, 176, 176, 180, 180, 188, 188, 196, 196, 207, 207, 226, 226, 227, 227, 233, 233, 236, 236, 268, 268, 274, 274, 285, 285, 291, 291, 301, 301, 330, 330, 338, 338, 364, 364, 369, 369, 394, 394, 410, 410, 428, 428, 432, 432, 434, 434, 452, 452, 481, 481, 500, 500, 505, 505, 690, 690, 712, 712, 723, 723, 734, 734, 744, 744, 750, 750, 855, 855, 871, 871, 925, 925, 931, 931], "q = (1/2, 0, 1/2)": [68, 68, 81, 81, 91, 91, 99, 99, 112, 112, 124, 124, 128, 128, 145, 145, 148, 148, 157, 157, 167, 167, 168, 168, 181, 181, 193, 193, 202, 202, 209, 209, 213, 213, 232, 232, 238, 238, 243, 243, 257, 257, 276, 276, 287, 287, 296, 296, 304, 304, 319, 319, 330, 330, 353, 353, 373, 373, 380, 380, 407, 407, 424, 424, 432, 432, 448, 448, 474, 474, 483, 483, 492, 492, 519, 519, 697, 697, 715, 715, 721, 721, 728, 728, 742, 742, 752, 752, 852, 852, 864, 864, 922, 922, 930, 930], "q = (0, 1/2, 1/2)": [73, 73, 88, 88, 101, 101, 110, 110, 115, 115, 124, 124, 133, 133, 136, 136, 151, 151, 155, 155, 164, 164, 173, 173, 176, 176, 180, 180, 199, 199, 205, 205, 221, 221, 224, 224, 244, 244, 250, 250, 266, 266, 268, 268, 284, 284, 288, 288, 303, 303, 322, 322, 335, 335, 360, 360, 366, 366, 394, 394, 411, 411, 429, 429, 437, 437, 438, 438, 458, 458, 481, 481, 500, 500, 503, 503, 697, 697, 709, 709, 718, 718, 734, 734, 747, 747, 750, 750, 858, 858, 866, 866, 926, 926, 927, 927], "q = (1/2, 1/2, 1/2)": [73, 73, 83, 83, 83, 83, 88, 88, 106, 106, 122, 122, 125, 125, 149, 149, 152, 152, 161, 161, 162, 162, 169, 169, 182, 182, 194, 194, 201, 201, 215, 215, 217, 217, 238, 238, 240, 240, 245, 245, 255, 255, 268, 268, 281, 281, 299, 299, 304, 304, 319, 319, 340, 340, 353, 353, 354, 354, 379, 379, 405, 405, 420, 420, 433, 433, 451, 451, 471, 471, 481, 481, 500, 500, 521, 521, 693, 693, 713, 713, 724, 724, 728, 728, 745, 745, 750, 750, 855, 855, 858, 858, 914, 914, 937, 937]}, "dispersion_cm-1": {"(ζ, 0, 0)": {"ζ = 0": [0, 0, 0, 70, 72, 90, 91, 102, 104, 104, 121, 126, 127, 131, 136, 139, 140, "…", 890, 896, 913, 938, 944], "ζ = 1/4*": [37, 47, 65, 85, 88, 96, 100, 102, 103, 109, 113, 118, 125, 129, 135, "…", 885, 899, 912, 940, 945], "ζ = 1/2": [56, 67, 69, 84, 93, 97, 100, 102, 105, 107, 123, 124, 134, 135, 137, "…", 873, 901, 910, 940, 945]}, "(0, ζ, 0)": {"ζ = 0": [0, 0, 0, 70, 72, 90, 91, 102, 104, 104, 121, 127, 127, 131, 136, 139, 140, "…", 875, 896, 910, 939, 944], "ζ = 1/4*": [25, 33, 60, 70, 77, 79, 96, 101, 102, 104, 121, 125, 128, 129, 134, "…", 873, 899, 909, 940, 943], "ζ = 1/2": [50, 50, 58, 58, 92, 92, 101, 101, 109, 109, 115, 115, 126, 126, 147, 147, 154, 154, 160, 160, 168, 168, 170, 170, 177, 177, 186, 186, 191, 191, "…", 769, 769, 849, 849, 870, 870, 904, 904, 941, 941]}, "(0, 0, ζ)": {"ζ = 0": [0, 0, 0, 70, 72, 90, 91, 104, 104, 108, 121, 126, 127, 131, 136, 139, 140, "…", 896, 896, 914, 938, 944], "ζ = 1/4*": [35, 41, 68, 77, 82, 87, 99, 101, 103, 115, 118, 123, 127, 129, 139, "…", 881, 911, 916, 937, 942], "ζ = 1/2": [60, 60, 79, 79, 93, 93, 106, 106, 114, 114, 117, 117, 130, 130, 147, 147, 150, 150, 161, 161, 169, 169, 176, 176, 180, 180, 188, 188, 196, 196, "…", 750, 750, 855, 855, 871, 871, 925, 925, 931, 931]}}, "density_of_states": {"bin_width_cm-1": 50, "percent_of_modes": [0, 7, 10, 13, 11, 9, 7, 6, 7, 7, 3, 0, 0, 3, 8, 2, 0, 4, 4]}, "mean_frequency_cm-1": 374, "mean_frequency_by_element_cm-1": {"Na": 165, "Ge": 300, "Nb": 256, "O": 454}, "debye_temperature_of_the_mean_frequency_K": 717, "widest_gap_cm-1": 122, "branch_groups": [{"branches": 76, "range_cm-1": [0, 524], "kinetic_energy_percent": {"O": 55, "Na": 16, "Nb": 15, "Ge": 14}}, {"branches": 12, "range_cm-1": [646, 772], "kinetic_energy_percent": {"O": 88}}, {"branches": 8, "range_cm-1": [839, 948], "kinetic_energy_percent": {"O": 94}}], "zero_point_energy_meV_per_atom": 69.5, "vibrational_free_energy_meV_per_atom": {"50 K": 69, "100 K": 68, "200 K": 58, "298 K": 41, "600 K": -46, "1000 K": -216}, "vibrational_entropy_J_per_K_mol_atoms": {"50 K": 1.3, "100 K": 5.1, "200 K": 13.1, "298 K": 19.9, "600 K": 34.6, "1000 K": 46.7}, "isochoric_heat_capacity_J_per_K_mol_atoms": {"50 K": 3.0, "100 K": 8.3, "200 K": 15.1, "298 K": 18.7, "600 K": 22.8, "1000 K": 24.1}, "isochoric_specific_heat_at_298_K_J_per_g_K": 0.557, "mean_on_site_force_constant_N_per_m": {"Na": 43, "Ge": 575, "Nb": 523, "O": 253}, "rms_displacement_along_one_axis_at_298_K_Å": {"Na": 0.14, "Ge": 0.07, "Nb": 0.069, "O": 0.095}, "rms_displacement_along_one_axis_at_0_K_Å": {"Na": 0.072, "Ge": 0.036, "Nb": 0.033, "O": 0.059}, "rms_displacement_by_axis_at_298_K_Å": {"Na": {"a": 0.135, "b": 0.101, "c": 0.185}, "Ge": {"a": 0.072, "b": 0.066, "c": 0.077}, "Nb": {"a": 0.073, "b": 0.068, "c": 0.067}, "O": {"a": 0.094, "b": 0.091, "c": 0.098}}}, "ground_state": {"method": "r²SCAN", "program": "dft", "energy_above_hull_meV_per_atom": 0, "magnetic_order": "none"}, "notes_on_the_results": {"notes": ["The optical frequencies at Γ are without the shift of the longitudinal modes, which takes none above the highest.", "The zone's boundary is listed only where a wave doubles the cell. The softest mode there has 36% of its kinetic energy on Nb, 27% on O, 20% on Ge and 18% on Na, and moves the atoms mostly along c. Na moves furthest."]}, "run_times": {"this_property": ["r²SCAN single point (32 atoms, 32 k-points): 26 s on 4 vCPUs (Intel Xeon).", "r²SCAN single point, 216 runs: from 10 s (32 atoms, 32 k-points) to 54 s (64 atoms, 16 k-points) on 16 vCPUs, summing to 82 min.", "r²SCAN DFPT permittivity and Born charges with their ground state (32 atoms, 24 k-points, further k-points of its own for the field's response): 41 s on 16 vCPUs (AMD EPYC).", "phonopy, phonon spectrum and thermal properties from given force constants (32 atoms): 12 s on 4 vCPUs (AMD EPYC).", "phonopy, phonon density of states from given force constants (32 atoms): 5 s on 4 vCPUs (AMD EPYC).", "phonopy, phonon dispersion from given force constants (32 atoms): 2 s on 4 vCPUs (AMD EPYC).", "Together these used 22 vCPU-hours."]}}